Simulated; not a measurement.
{"formula": "Pt9Cu2Ag", "space_group": "P4/mmm", "property": "Bader charges", "method": {"name": "r²SCAN, with Bader's analysis of the density", "program": "our DFT code", "known_error": "In our tests on over 100 crystals, our DFT code's and VASP's mean charges of an element differed by 0.01 e in the median, and by about 0.3 e at most, in perchlorates, where our DFT code's match a calculation with all the electrons."}, "notes": ["A Bader charge is not an oxidation state: in a salt it's usually smaller, and in an alloy it also counts how the atoms share the space.", "Our own script averages the atoms' charges, and gives any maximum of the density on a bond between two like atoms of a non-metal or metalloid to those atoms.", "Electrons between the atoms, as in an electride, count as an atom's unless the density has a maximum there.", "The values leave out spin–orbit coupling."], "structure": {"cell": {"a": 3.902, "c": 11.678}, "sites": [["Pt", "1a", 0, 0, 0], ["Pt", "2e", 0, 0.5, 0.5], ["Pt", "2g", 0, 0, 0.3372], ["Pt", "4i", 0, 0.5, 0.1746], ["Cu", "2h", 0.5, 0.5, 0.3366], ["Ag", "1c", 0.5, 0.5, 0]], "relaxed_in": "r²SCAN", "starting_structure": "a calculated one from the Alexandria database"}, "values": {"mean_charges_e": {"Pt": -0.15, "Cu": 0.51, "Ag": 0.34}, "mean_basin_volumes_Å3": {"Pt": 16.1, "Cu": 9.9, "Ag": 13.2}}, "ground_state": {"method": "r²SCAN", "program": "our DFT code", "energy_above_hull_meV_per_atom": 23, "magnetic_order": "none"}, "run_times": {"this_property": ["Our DFT code, r²SCAN single point with Bader charges (12 atoms, 486 k-points): 61 s on 4 vCPUs (Intel Xeon)."]}}